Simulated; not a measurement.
{"formula": "Ca6NiN5", "space_group": "P6_3/mcm", "property": "electric field gradients and quadrupole couplings", "method": {"name": "r²SCAN", "program": "our DFT code", "known_error": "In our tests on 74 crystals, none a known magnet or with a U, 83 quadrupole couplings lay typically 10% from the measured ones, but small ones can be far off, and in four salts with nearly degenerate d orbitals Fe's Mössbauer splittings were mostly 1.6 to 3 times too large."}, "notes": ["The gradients are for atoms at rest. Vzz is the tensor's principal value of largest size. A coupling is the size of eQVzz/h, for the isotope's tabulated quadrupole moment Q (Stone, IAEA, INDC(NDS)-0833, 2021). A site's number counts its element's sites in the structure's order.", "The gradient at Ni is less sure than the known error says. In our repeats of gradients over 0.3 × 10²¹ V/m² that passed our other checks, our DFT code's and VASP's sizes differed by over a quarter at 17 of 48 sites of Ni and 12 of 44 of Ir, against 4% of all others.", "The remaining notes are on the crystal's structure and ground state.", "r²SCAN can choose the wrong magnetic order, or give one to a crystal that really has none."], "caution": "The crystal's structure or ground state is in some doubt; see the notes after the results.", "values": {"sites": {"Ca": {"Vzz_1e21_V_per_m2": 4.19, "asymmetry": 0.18, "isotope": "43Ca", "quadrupole_coupling_size_MHz": 4.14, "highest_NQR_line_MHz": 0.884}, "Ni": {"Vzz_1e21_V_per_m2": -17.3, "asymmetry": 0.47, "isotope": "61Ni", "quadrupole_coupling_size_MHz": 67.7, "highest_NQR_line_MHz": 35.0}, "N1": {"Vzz_1e21_V_per_m2": -0.78, "asymmetry": 0.33, "Vzz_axis": "at 55° to its shortest bond (to Ca)", "isotope": "14N", "quadrupole_coupling_size_MHz": 0.384, "highest_NQR_line_MHz": 0.32}, "N2": {"Vzz_1e21_V_per_m2": 4.33, "asymmetry": 0.68, "Vzz_axis": "at right angles to c", "isotope": "14N", "quadrupole_coupling_size_MHz": 2.14, "highest_NQR_line_MHz": 1.97}}}, "structure": {"cell": {"a": 6.166, "c": 12.215}, "sites": [["Ca", "12k", 0.3944, 0, 0.1208], ["Ni", "2a", 0, 0, 0.25], ["N", "4d", "1/3", "2/3", 0], ["N", "6g", 0.7101, 0, 0.25]], "relaxed_in": "r²SCAN", "starting_structure": "a guess, made by putting other elements into another crystal's structure, and relaxing or resizing it with learned potentials"}, "ground_state": {"method": "r²SCAN", "program": "our DFT code", "energy_above_hull_meV_per_atom": 49, "magnetic_order": "antiferromagnetic"}, "notes_on_the_results": {"notes": ["By Löwdin's projections, N1's p orbital along the axis of Vzz holds 1.47 electrons, and the two across it 1.44 each on average; N2's p orbital along the axis of Vzz holds 1.26 electrons, and the two across it 1.51 each on average. These counts move charge from anions to cations, so they compare only between sites with like neighbours, and to about 0.03 electron. In our tests such counts followed large changes of a gradient, but not always those of about 10%.", "The gradients are those of the magnetic state, whose order, uneven filling of the orbitals or slight distortion can give a site a gradient or an asymmetry that the structure's symmetry forbids. Where it makes a site's atoms differ, the largest is given. Vzz runs from +3.54 to +4.33 at N2 and from +3.98 to +4.19 at Ca. An NQR line leaves out the hyperfine field of that order, which would split it.", "The remaining notes are on the crystal's structure and ground state.", "In its magnetic order, a distortion strains the crystal by up to 0.7% and shifts atoms by up to 0.07 Å, which is averaged out in the structure that is given.", "Without a U, the gap in r²SCAN of a compound with moments on an open d shell can be several times too narrow."]}, "run_times": {"this_property": ["Our DFT code, r²SCAN single point with electric field gradients (48 atoms, 72 k-points, spin-polarised): 2.4 min on 16 vCPUs (AMD EPYC).", "Our DFT code, r²SCAN single point (48 atoms, 72 k-points, spin-polarised): 3.2 min on 16 vCPUs (AMD EPYC).", "Together these used 89 vCPU-minutes."]}}